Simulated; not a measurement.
{"formula": "GaAlO3", "space_group": "Pna2_1", "property": "point defect", "of": {"defect": "Si on Al's site", "site": ["Al", "4a", 0.1787, 0.4659, 0.2016]}, "method": {"name": "r²SCAN supercell at one k-point, searched from several starting structures in PBEsol, corrected for its size, and set against HSE06's band edges", "program": "VASP 6.6.1, with our DFT code for the band edges and the permittivity, and pydefect 0.10.1 for the correction"}, "notes": ["Charges from +1 to −1 were calculated, in a supercell of 80 atoms whose images lie 9.8 Å apart. There, at one mean-value k-point, away from Γ, VASP relaxed twelve defect structures with PBEsol, and then, with r²SCAN, the best at each charge that the defect held. A relaxation stops, often at its first step in the second functional, once it is predicted to gain under 4 meV more in the first or 8 meV in the second, and that gain is counted. One that runs out of steps may have up to 50 meV left. The size correction (after Kumagai and Oba) uses a static permittivity of 13.6 to 15.5 by axis. Of two sites it is on the one that is lowest at a charge of +1, by 0.01 eV in PBEsol. Its other charges were started only there, and on another site its levels may differ.", "The remaining notes are on the crystal's structure and ground state.", "The gap in r²SCAN is typically 20 to 30% too narrow, by our tests."], "caution": "Some of these results are doubtful; see the notes after them.", "values": {"host_band_gap_eV": 5.28, "stable_charges": [1, 0], "transition_levels": [{"charges": "+1/0", "above_valence_band_eV": 5.26, "below_conduction_band_eV": 0.02, "kind": "shallow donor"}], "formation_energy_with_fermi_level_at_valence_band_top_eV": {"+1": -2.54, "0": 2.72, "-1": 8.2}, "formation_energy_with_fermi_level_in_mid_gap_eV": 0.1, "growth_for_these_energies": {"favours_the_defect": "most", "chemical_potentials_from_elements_at_0_K_eV": {"Si": -2.4, "Al": -3.23}, "in_equilibrium_with": ["the phases into which the crystal would decompose, in its place", "solid Al₂O₃ from the Materials Project", "solid Ga₂O₃ from the Materials Project", "solid GaO from our own calculations", "solid Al₂SiO₅ from the Materials Project"]}}, "structure": {"cell": {"a": 4.94, "b": 8.513, "c": 9.063}, "sites": [["Ga", "4a", 0.1811, 0.1495, 0], ["Ga", "4a", 0.1848, 0.8421, 0.1862], ["Al", "4a", 0.1787, 0.4659, 0.2016], ["Al", "4a", 0.1888, 0.1576, 0.4093], ["O", "4a", 0.0175, 0.6793, 0.0592], ["O", "4a", 0.0301, 0.3359, 0.0597], ["O", "4a", 0.0372, 0.0126, 0.5605], ["O", "4a", 0.1491, 0.8308, 0.8223], ["O", "4a", 0.1511, 0.5073, 0.7909], ["O", "4a", 0.1685, 0.155, 0.7954]], "relaxed_in": "r²SCAN", "starting_structure": "a calculated one from the Materials Project"}, "ground_state": {"method": "r²SCAN", "program": "our DFT code", "energy_above_hull_meV_per_atom": 30, "magnetic_order": "none"}, "notes_on_the_results": {"notes": ["Aligned by the mean electrostatic potential, HSE06's valence-band top lies 0.87 eV below r²SCAN's, and its conduction-band bottom 0.26 eV above r²SCAN's, whose gap is 4.15 eV with the supercell's settings. Unless it is said below, a deep level stays put while those edges move, so its depth changes by that edge's shift.", "The level (+1/0) is shallow: no deeper state of its electron was found by a search that began in PBEsol, and a hydrogen-like model with a calculated band mass of 0.35 free-electron masses binds it by roughly 0.023 eV. No negative state was found to be stable in the gap (though the crossing (+1/−1) lies only 0.09 eV inside the conduction band).", "At a charge of +1, it has 6 O at 1.73 to 1.98 Å, where Al had 5 O at 1.80 to 1.97 Å.", "At a charge of −1 it or the atoms near it can rearrange, but the best such structure that was found misses being stable by 0.20 eV where it comes nearest: it has 5 O at 1.59 to 2.05 Å, where Al had 5 O at 1.80 to 1.97 Å.", "These energies put the crystal 30 meV per atom above its competing phases of other formulas, which is within the functional's error, so it is taken as level with them, which narrows the chemical potentials' range or fixes them.", "At a charge of −1 the extra electrons spread widely from each of the search's usual starting structures that settled in PBEsol, whose conduction band lies too low. So four distorted starting structures were relaxed again at a k-point where that band lies 0.74 eV higher. The lowest structure that kept those electrons localised was relaxed in r²SCAN at the usual k-point, and kept them there too.", "O₂ is taken as no richer than at 1000 K and 1 bar, and all else is at 0 K. With the Fermi level less than 2.54 eV above the valence-band top its energy is below zero, so it would form until it had pushed the Fermi level back.", "Only the nearest neighbours are listed, so longer bonds may be left out. HSE06 often makes so wide a gap too narrow, by a few tenths of an eV or, in the widest, by over 2 eV, so levels may lie further from one edge or both than is given, and one just inside the true gap may be missed. The edges' error also passes into the formation energies of charged states, and of those with a shallow or localised carrier.", "Another form of this crystal is 3 meV per atom lower, so this one may be unstable to a distortion that this supercell can't hold."], "on_the_method": {"known_error": "Twenty donors' levels were 0.15 eV from measured ones on average, but the seven deeper than 0.1 eV were 0.4 off and the worst 1.4; formation energies were 0.5 eV off for Schottky and Frenkel pairs, nearly all in halides, and a like calculation of neutral oxygen vacancies was 0.8 eV off."}}, "run_times": {"this_property": ["Our DFT code, r²SCAN single point (40 atoms, 24 k-points): 20 s on 4 vCPUs (AMD EPYC).", "Our DFT code, HSE06 single point with band energies (40 atoms, 16 k-points, bands at 1 k-point): 2.2 min on 16 vCPUs (AMD EPYC).", "Our DFT code, r²SCAN single point with band energies (40 atoms, 54 k-points, bands at 4 k-points): 14 s on 16 vCPUs (AMD EPYC).", "Our DFT code, r²SCAN DFPT Γ-point phonons, permittivity and Born charges with their ground state (40 atoms, 24 k-points, further k-points of its own for the field's response): 2.5 min on 16 vCPUs (AMD EPYC).", "pydefect, finite-size charge corrections, 19 runs: 2 to 4 s each on 4 vCPUs, summing to 52 s.", "Its runs, timed or not, include those on the perfect crystal, and any on an element, but not those behind its hull of competing phases."]}}